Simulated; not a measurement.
{"formula": "C7H4N2O2Se", "space_group": "P2_1", "property": "orbital make-up of the electronic states", "method": {"name": "r²SCAN+rVV10, with Löwdin's projections of the states", "program": "our DFT code", "known_error": "In our tests on 61 crystals, our DFT code and VASP agreed within 0.05 eV on a centre and 1 point on a share nine times in ten, but another choice of orbitals often changes a share by 10 to 60% of itself, and typically moves a centre by 0.1 eV, or by 0.3 for an early metal's d and 0.7 for a metal's p."}, "notes": ["Our DFT code projects the states on free atoms' orbitals, made orthogonal by Löwdin's method, and our own script averages over energy, so counts and shares are approximate.", "A shell's centre is the mean energy of the middle 80% of its filled states, over all its element's atoms, and its marks are the means around their 10% and 90% points. Its count includes its share of the bonds, so a formally empty shell has one too.", "What a shell has below the lowest energy that is counted, as in the 2s bands of N, O and F, is left out, so its count can be short.", "Energies are from the valence-band top, and states are counted down to −12 eV. A shell may have gaps between its marks, so its centre is a mean and needn't be a level. Weight in a distant band can pull a mark far out, and the centre too.", "The shares of the highest filled and the lowest empty state are means over any states that are degenerate with them. Those within 0.3 eV can differ, since a flatter band nearby can outweigh that state.", "The rest of the states lies in shells that aren't named, such as most elements' outer s, or in no orbital, as between the atoms.", "These states are calculated without spin–orbit coupling, which would split Se 4p.", "The remaining notes are on the crystal's structure and ground state.", "In a crystal of molecules, the gap in r²SCAN+rVV10 was typically 35 to 45% narrower than by G₀W₀ in our tests."], "structure": {"cell": {"a": 3.864, "b": 6.894, "c": 13.885, "beta": 88.3}, "sites": [["C", "2a", 0.0633, 0, 0.1723], ["C", "2a", 0.1218, 0.8311, 0.4553], ["C", "2a", 0.1413, 0.9883, 0.2697], ["C", "2a", 0.1588, 0.1644, 0.1209], ["C", "2a", 0.3171, 0.1364, 0.3157], ["C", "2a", 0.3345, 0.3113, 0.1675], ["C", "2a", 0.4169, 0.2992, 0.2639], ["H", "2a", 0.0751, 0.3851, 0.8633], ["H", "2a", 0.1006, 0.1781, 0.0456], ["H", "2a", 0.3785, 0.1279, 0.3911], ["H", "2a", 0.4437, 0.914, 0.7013], ["O", "2a", 0.3305, 0.5022, 0.0315], ["O", "2a", 0.3719, 0.1013, 0.8483], ["N", "2a", 0.2059, 0.8813, 0.5308], ["N", "2a", 0.4372, 0.4825, 0.1132], ["Se", "2a", 0.0131, 0.2572, 0.6643]], "relaxed_in": "r²SCAN+rVV10", "starting_structure": "a measured one from the Crystallography Open Database"}, "values": {"filled_shells": {"C 2p": {"electrons_per_atom": 2.7, "centre_eV": -4.6, "lower_mark_eV": -9.1, "upper_mark_eV": -1.3}, "H 1s": {"electrons_per_atom": 0.7, "centre_eV": -5.79, "lower_mark_eV": -9.9, "upper_mark_eV": -3.2}, "O 2p": {"electrons_per_atom": 4.4, "centre_eV": -3.57, "lower_mark_eV": -8.4, "upper_mark_eV": -1.4}, "N 2p": {"electrons_per_atom": 2.7, "centre_eV": -4.88, "lower_mark_eV": -8.2, "upper_mark_eV": -2.2}, "Se 4p": {"electrons_per_atom": 3.7, "centre_eV": -3.17, "lower_mark_eV": -7.3, "upper_mark_eV": -0.2}}, "shares_within_0.3_eV_of_the_valence_band_top_percent": {"Se 4p": 55, "C 2p": 29, "N 2p": 10, "O 2p": 4, "the rest": 1}, "shares_within_0.3_eV_of_the_conduction_band_bottom_percent": {"O 2p": 41, "C 2p": 28, "N 2p": 26, "Se 4p": 2, "the rest": 3}, "shares_of_the_highest_filled_state_percent": {"Se 4p": 59, "C 2p": 26, "N 2p": 10, "O 2p": 4, "the rest": 1}, "shares_of_the_lowest_empty_state_percent": {"O 2p": 39, "C 2p": 31, "N 2p": 25, "Se 4p": 3, "the rest": 2}}, "ground_state": {"method": "r²SCAN+rVV10", "program": "our DFT code", "energy_above_hull_meV_per_atom": 513, "magnetic_order": "none"}, "notes_on_the_results": {"notes": ["The remaining notes are on the crystal's structure and ground state.", "Its volume ends 8% smaller than in the measured structure from which it began. The calculation leaves out thermal and zero-point expansion."]}, "run_times": {"this_property": ["Our DFT code, r²SCAN+rVV10 single point with density of states (32 atoms, 84 k-points, 448-point k-mesh for the density of states): 92 s on 16 vCPUs (AMD EPYC)."]}}